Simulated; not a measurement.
{"series": "insertion in a surface bond, as the reaction changes (crystal: 4H-SiC; face: (000-1) with bilayer steps; cover of the other sites: H; other atom's group: H; at a surface Si atom at a step's edge)", "what_changes": "the reaction", "about": "These values are gathered from the members' own records, and the series may have further members that aren't given here. A pair of members is compared in the methods that have both. The methods disagree on it if two put it in opposite orders, each by more than any stated margin, and it's otherwise too close to tell if one is within that margin. Signs are counted likewise. A percentage is null where the mean size is within the margin. Agreement between methods doesn't show that they're right.", "quantities": [{"quantity": "the barrier from the lowest earlier minimum on the surface to the saddle, in eV", "methods_and_checks": ["Plane-wave PAW DFT on slabs in the DFT code, with no zero-point terms. A learned potential proposed the structures, r²SCAN+rVV10 converged them, and any other method is a single point on those. This sort of step hasn't been checked against measurements. Where 17 of our saddles' energies from the gas were set against experiments, mostly for small molecules on silicon and metals, r²SCAN+rVV10 was off by 0.38 eV on average (70% of their mean size), and too low in 16. On the same structures the error was 0.30 eV (55%) in rev-vdW-DF2, 0.28 eV (51%) in RPBE. RPBE has no dispersion term, so can put a state that dispersion binds, as it does a large adsorbed molecule, far too high. The methods' agreement is therefore also counted without it. A value “on a cluster” is a hybrid's on the slab, corrected to the named method on a cluster that is cut from it, and so isn't independent of that hybrid's."], "members": [{"member": "SiCl₂(g) + CH₃* → CH₂(SiHCl₂)*", "r²SCAN+rVV10": 2.04, "CCSD(T) on a cluster": 2.19, "HSE06-D3(BJ)": 2.27, "rev-vdW-DF2": 2.11, "RPBE": 1.92, "ωB97M-V": 2.36}, {"member": "SiH₂(g) + CH₃* → CH₂(SiH₃)*", "note": "Its own record lists a doubt.", "r²SCAN+rVV10": 0.88, "CCSD(T) on a cluster": 1.11, "HSE06-D3(BJ)": 1.04, "rev-vdW-DF2": 0.9, "RPBE": 0.94, "ωB97M-V": 1.21}], "agreement": {"margin": 0.03, "all methods but CCSD(T) on a cluster and RPBE": {"on_each_member's_sign": {"agree": 2, "disagree": 0}, "on_each_pair's_order": {"agree": 1, "disagree": 0}}, "all methods": {"on_each_member's_sign": {"agree": 2, "disagree": 0}, "on_each_pair's_order": {"agree": 1, "disagree": 0}}, "HSE06-D3(BJ) against r²SCAN+rVV10": {"on_each_member's_sign": {"agree": 2, "disagree": 0}, "on_each_pair's_order": {"agree": 1, "disagree": 0}, "mean_difference": 0.195, "mean_absolute_difference_as_percent_of_the_mean_size": 13.4, "mean_absolute_difference_in_changes_between_members_as_percent_of_their_mean_size": 6.0}, "rev-vdW-DF2 against r²SCAN+rVV10": {"on_each_member's_sign": {"agree": 2, "disagree": 0}, "on_each_pair's_order": {"agree": 1, "disagree": 0}, "mean_difference": 0.045, "mean_absolute_difference_as_percent_of_the_mean_size": 3.1, "mean_absolute_difference_in_changes_between_members_as_percent_of_their_mean_size": 4.3}, "ωB97M-V against r²SCAN+rVV10": {"on_each_member's_sign": {"agree": 2, "disagree": 0}, "on_each_pair's_order": {"agree": 1, "disagree": 0}, "mean_difference": 0.325, "mean_absolute_difference_as_percent_of_the_mean_size": 22.3, "mean_absolute_difference_in_changes_between_members_as_percent_of_their_mean_size": 0.9}, "CCSD(T) on a cluster against r²SCAN+rVV10": {"on_each_member's_sign": {"agree": 2, "disagree": 0}, "on_each_pair's_order": {"agree": 1, "disagree": 0}, "mean_difference": 0.19, "mean_absolute_difference_as_percent_of_the_mean_size": 13.0, "mean_absolute_difference_in_changes_between_members_as_percent_of_their_mean_size": 6.9}, "RPBE against r²SCAN+rVV10": {"on_each_member's_sign": {"agree": 2, "disagree": 0}, "on_each_pair's_order": {"agree": 1, "disagree": 0}, "mean_difference": -0.03, "mean_absolute_difference_as_percent_of_the_mean_size": 6.2, "mean_absolute_difference_in_changes_between_members_as_percent_of_their_mean_size": 15.5}}}, {"quantity": "the largest rise on the whole way from the reactants to the products, any desorption included, in eV", "methods_and_checks": ["Plane-wave PAW DFT on slabs in the DFT code, with no zero-point terms. A learned potential proposed the structures, r²SCAN+rVV10 converged them, and any other method is a single point on those. This sort of step hasn't been checked against measurements. Where 17 of our saddles' energies from the gas were set against experiments, mostly for small molecules on silicon and metals, r²SCAN+rVV10 was off by 0.38 eV on average (70% of their mean size), and too low in 16. On the same structures the error was 0.30 eV (55%) in rev-vdW-DF2, 0.28 eV (51%) in RPBE. RPBE has no dispersion term, so can put a state that dispersion binds, as it does a large adsorbed molecule, far too high. The methods' agreement is therefore also counted without it. A value “on a cluster” is a hybrid's on the slab, corrected to the named method on a cluster that is cut from it, and so isn't independent of that hybrid's."], "members": [{"member": "SiCl₂(g) + CH₃* → CH₂(SiHCl₂)*", "r²SCAN+rVV10": 2.04, "CCSD(T) on a cluster": 2.19, "HSE06-D3(BJ)": 2.27, "rev-vdW-DF2": 2.11, "RPBE": 1.96, "ωB97M-V": 2.36}, {"member": "SiH₂(g) + CH₃* → CH₂(SiH₃)*", "note": "Its own record lists a doubt.", "r²SCAN+rVV10": 0.88, "CCSD(T) on a cluster": 1.11, "HSE06-D3(BJ)": 1.04, "rev-vdW-DF2": 0.9, "RPBE": 0.94, "ωB97M-V": 1.21}], "agreement": {"margin": 0.03, "all methods but CCSD(T) on a cluster and RPBE": {"on_each_member's_sign": {"agree": 2, "disagree": 0}, "on_each_pair's_order": {"agree": 1, "disagree": 0}}, "all methods": {"on_each_member's_sign": {"agree": 2, "disagree": 0}, "on_each_pair's_order": {"agree": 1, "disagree": 0}}, "HSE06-D3(BJ) against r²SCAN+rVV10": {"on_each_member's_sign": {"agree": 2, "disagree": 0}, "on_each_pair's_order": {"agree": 1, "disagree": 0}, "mean_difference": 0.195, "mean_absolute_difference_as_percent_of_the_mean_size": 13.4, "mean_absolute_difference_in_changes_between_members_as_percent_of_their_mean_size": 6.0}, "rev-vdW-DF2 against r²SCAN+rVV10": {"on_each_member's_sign": {"agree": 2, "disagree": 0}, "on_each_pair's_order": {"agree": 1, "disagree": 0}, "mean_difference": 0.045, "mean_absolute_difference_as_percent_of_the_mean_size": 3.1, "mean_absolute_difference_in_changes_between_members_as_percent_of_their_mean_size": 4.3}, "ωB97M-V against r²SCAN+rVV10": {"on_each_member's_sign": {"agree": 2, "disagree": 0}, "on_each_pair's_order": {"agree": 1, "disagree": 0}, "mean_difference": 0.325, "mean_absolute_difference_as_percent_of_the_mean_size": 22.3, "mean_absolute_difference_in_changes_between_members_as_percent_of_their_mean_size": 0.9}, "CCSD(T) on a cluster against r²SCAN+rVV10": {"on_each_member's_sign": {"agree": 2, "disagree": 0}, "on_each_pair's_order": {"agree": 1, "disagree": 0}, "mean_difference": 0.19, "mean_absolute_difference_as_percent_of_the_mean_size": 13.0, "mean_absolute_difference_in_changes_between_members_as_percent_of_their_mean_size": 6.9}, "RPBE against r²SCAN+rVV10": {"on_each_member's_sign": {"agree": 2, "disagree": 0}, "on_each_pair's_order": {"agree": 1, "disagree": 0}, "mean_difference": -0.01, "mean_absolute_difference_as_percent_of_the_mean_size": 4.8, "mean_absolute_difference_in_changes_between_members_as_percent_of_their_mean_size": 12.1}}}, {"quantity": "the saddle's energy from the gas, in eV", "methods_and_checks": ["Plane-wave PAW DFT on slabs in the DFT code, with no zero-point terms. A learned potential proposed the structures, r²SCAN+rVV10 converged them, and any other method is a single point on those. This sort of step hasn't been checked against measurements. Where 17 of our saddles' energies from the gas were set against experiments, mostly for small molecules on silicon and metals, r²SCAN+rVV10 was off by 0.38 eV on average (70% of their mean size), and too low in 16. On the same structures the error was 0.30 eV (55%) in rev-vdW-DF2, 0.28 eV (51%) in RPBE. RPBE has no dispersion term, so can put a state that dispersion binds, as it does a large adsorbed molecule, far too high. The methods' agreement is therefore also counted without it. A value “on a cluster” is a hybrid's on the slab, corrected to the named method on a cluster that is cut from it, and so isn't independent of that hybrid's."], "members": [{"member": "SiCl₂(g) + CH₃* → CH₂(SiHCl₂)*", "r²SCAN+rVV10": 1.33, "CCSD(T) on a cluster": 1.61, "HSE06-D3(BJ)": 1.37, "rev-vdW-DF2": 1.46, "RPBE": 1.96, "ωB97M-V": 1.75}, {"member": "SiH₂(g) + CH₃* → CH₂(SiH₃)*", "note": "Its own record lists a doubt.", "r²SCAN+rVV10": 0.34, "CCSD(T) on a cluster": 0.71, "HSE06-D3(BJ)": 0.41, "rev-vdW-DF2": 0.4, "RPBE": 0.8, "ωB97M-V": 0.78}], "agreement": {"margin": 0.03, "all methods but CCSD(T) on a cluster and RPBE": {"on_each_member's_sign": {"agree": 2, "disagree": 0}, "on_each_pair's_order": {"agree": 1, "disagree": 0}}, "all methods": {"on_each_member's_sign": {"agree": 2, "disagree": 0}, "on_each_pair's_order": {"agree": 1, "disagree": 0}}, "HSE06-D3(BJ) against r²SCAN+rVV10": {"on_each_member's_sign": {"agree": 2, "disagree": 0}, "on_each_pair's_order": {"agree": 1, "disagree": 0}, "mean_difference": 0.055, "mean_absolute_difference_as_percent_of_the_mean_size": 6.6, "mean_absolute_difference_in_changes_between_members_as_percent_of_their_mean_size": 3.0}, "rev-vdW-DF2 against r²SCAN+rVV10": {"on_each_member's_sign": {"agree": 2, "disagree": 0}, "on_each_pair's_order": {"agree": 1, "disagree": 0}, "mean_difference": 0.095, "mean_absolute_difference_as_percent_of_the_mean_size": 11.4, "mean_absolute_difference_in_changes_between_members_as_percent_of_their_mean_size": 7.1}, "ωB97M-V against r²SCAN+rVV10": {"on_each_member's_sign": {"agree": 2, "disagree": 0}, "on_each_pair's_order": {"agree": 1, "disagree": 0}, "mean_difference": 0.43, "mean_absolute_difference_as_percent_of_the_mean_size": 51.5, "mean_absolute_difference_in_changes_between_members_as_percent_of_their_mean_size": 2.0}, "CCSD(T) on a cluster against r²SCAN+rVV10": {"on_each_member's_sign": {"agree": 2, "disagree": 0}, "on_each_pair's_order": {"agree": 1, "disagree": 0}, "mean_difference": 0.325, "mean_absolute_difference_as_percent_of_the_mean_size": 38.9, "mean_absolute_difference_in_changes_between_members_as_percent_of_their_mean_size": 9.1}, "RPBE against r²SCAN+rVV10": {"on_each_member's_sign": {"agree": 2, "disagree": 0}, "on_each_pair's_order": {"agree": 1, "disagree": 0}, "mean_difference": 0.545, "mean_absolute_difference_as_percent_of_the_mean_size": 65.3, "mean_absolute_difference_in_changes_between_members_as_percent_of_their_mean_size": 17.2}}}, {"quantity": "the adsorption energy, in eV", "methods_and_checks": ["Plane-wave PAW DFT on slabs in the DFT code, with no zero-point terms. A learned potential proposed the structures, r²SCAN+rVV10 converged them, and any other method is a single point on those. This sort of step hasn't been checked against measurements. Where 17 of our saddles' energies from the gas were set against experiments, mostly for small molecules on silicon and metals, r²SCAN+rVV10 was off by 0.38 eV on average (70% of their mean size), and too low in 16. On the same structures the error was 0.30 eV (55%) in rev-vdW-DF2, 0.28 eV (51%) in RPBE. RPBE has no dispersion term, so can put a state that dispersion binds, as it does a large adsorbed molecule, far too high. The methods' agreement is therefore also counted without it. A value “on a cluster” is a hybrid's on the slab, corrected to the named method on a cluster that is cut from it, and so isn't independent of that hybrid's."], "members": [{"member": "SiCl₂(g) + CH₃* → CH₂(SiHCl₂)*", "r²SCAN+rVV10": -0.71, "CCSD(T) on a cluster": -0.58, "HSE06-D3(BJ)": -0.9, "rev-vdW-DF2": -0.64, "RPBE": 0.04, "ωB97M-V": -0.61}, {"member": "SiH₂(g) + CH₃* → CH₂(SiH₃)*", "note": "Its own record lists a doubt.", "r²SCAN+rVV10": -0.54, "CCSD(T) on a cluster": -0.4, "HSE06-D3(BJ)": -0.63, "rev-vdW-DF2": -0.5, "RPBE": -0.14, "ωB97M-V": -0.43}], "agreement": {"margin": 0.03, "all methods but CCSD(T) on a cluster and RPBE": {"on_each_member's_sign": {"agree": 2, "disagree": 0}, "on_each_pair's_order": {"agree": 1, "disagree": 0}}, "all methods": {"on_each_member's_sign": {"agree": 1, "disagree": 1}, "on_each_pair's_order": {"agree": 0, "disagree": 1}}, "HSE06-D3(BJ) against r²SCAN+rVV10": {"on_each_member's_sign": {"agree": 2, "disagree": 0}, "on_each_pair's_order": {"agree": 1, "disagree": 0}, "mean_difference": -0.14, "mean_absolute_difference_as_percent_of_the_mean_size": 22.4, "mean_absolute_difference_in_changes_between_members_as_percent_of_their_mean_size": 58.8}, "rev-vdW-DF2 against r²SCAN+rVV10": {"on_each_member's_sign": {"agree": 2, "disagree": 0}, "on_each_pair's_order": {"agree": 1, "disagree": 0}, "mean_difference": 0.055, "mean_absolute_difference_as_percent_of_the_mean_size": 8.8, "mean_absolute_difference_in_changes_between_members_as_percent_of_their_mean_size": 17.6}, "ωB97M-V against r²SCAN+rVV10": {"on_each_member's_sign": {"agree": 2, "disagree": 0}, "on_each_pair's_order": {"agree": 1, "disagree": 0}, "mean_difference": 0.105, "mean_absolute_difference_as_percent_of_the_mean_size": 16.8, "mean_absolute_difference_in_changes_between_members_as_percent_of_their_mean_size": 5.9}, "CCSD(T) on a cluster against r²SCAN+rVV10": {"on_each_member's_sign": {"agree": 2, "disagree": 0}, "on_each_pair's_order": {"agree": 1, "disagree": 0}, "mean_difference": 0.135, "mean_absolute_difference_as_percent_of_the_mean_size": 21.6, "mean_absolute_difference_in_changes_between_members_as_percent_of_their_mean_size": 5.9}, "RPBE against r²SCAN+rVV10": {"on_each_member's_sign": {"agree": 1, "disagree": 1}, "on_each_pair's_order": {"agree": 0, "disagree": 1}, "mean_difference": 0.575, "mean_absolute_difference_as_percent_of_the_mean_size": 92.0, "mean_absolute_difference_in_changes_between_members_as_percent_of_their_mean_size": 205.9}}}, {"quantity": "the reaction energy, in eV", "methods_and_checks": ["Plane-wave PAW DFT on slabs in the DFT code, with no zero-point terms. A learned potential proposed the structures, r²SCAN+rVV10 converged them, and any other method is a single point on those. This sort of step hasn't been checked against measurements. Where 17 of our saddles' energies from the gas were set against experiments, mostly for small molecules on silicon and metals, r²SCAN+rVV10 was off by 0.38 eV on average (70% of their mean size), and too low in 16. On the same structures the error was 0.30 eV (55%) in rev-vdW-DF2, 0.28 eV (51%) in RPBE. RPBE has no dispersion term, so can put a state that dispersion binds, as it does a large adsorbed molecule, far too high. The methods' agreement is therefore also counted without it. A value “on a cluster” is a hybrid's on the slab, corrected to the named method on a cluster that is cut from it, and so isn't independent of that hybrid's."], "members": [{"member": "SiCl₂(g) + CH₃* → CH₂(SiHCl₂)*", "r²SCAN+rVV10": -1.97, "CCSD(T) on a cluster": -1.88, "HSE06-D3(BJ)": -2.02, "rev-vdW-DF2": -1.61, "RPBE": -1.12, "ωB97M-V": -1.8}, {"member": "SiH₂(g) + CH₃* → CH₂(SiH₃)*", "note": "Its own record lists a doubt.", "r²SCAN+rVV10": -2.63, "CCSD(T) on a cluster": -2.44, "HSE06-D3(BJ)": -2.64, "rev-vdW-DF2": -2.38, "RPBE": -2.02, "ωB97M-V": -2.42}], "agreement": {"margin": 0.03, "all methods but CCSD(T) on a cluster and RPBE": {"on_each_member's_sign": {"agree": 2, "disagree": 0}, "on_each_pair's_order": {"agree": 1, "disagree": 0}}, "all methods": {"on_each_member's_sign": {"agree": 2, "disagree": 0}, "on_each_pair's_order": {"agree": 1, "disagree": 0}}, "HSE06-D3(BJ) against r²SCAN+rVV10": {"on_each_member's_sign": {"agree": 2, "disagree": 0}, "on_each_pair's_order": {"agree": 1, "disagree": 0}, "mean_difference": -0.03, "mean_absolute_difference_as_percent_of_the_mean_size": 1.3, "mean_absolute_difference_in_changes_between_members_as_percent_of_their_mean_size": 6.1}, "rev-vdW-DF2 against r²SCAN+rVV10": {"on_each_member's_sign": {"agree": 2, "disagree": 0}, "on_each_pair's_order": {"agree": 1, "disagree": 0}, "mean_difference": 0.305, "mean_absolute_difference_as_percent_of_the_mean_size": 13.3, "mean_absolute_difference_in_changes_between_members_as_percent_of_their_mean_size": 16.7}, "ωB97M-V against r²SCAN+rVV10": {"on_each_member's_sign": {"agree": 2, "disagree": 0}, "on_each_pair's_order": {"agree": 1, "disagree": 0}, "mean_difference": 0.19, "mean_absolute_difference_as_percent_of_the_mean_size": 8.3, "mean_absolute_difference_in_changes_between_members_as_percent_of_their_mean_size": 6.1}, "CCSD(T) on a cluster against r²SCAN+rVV10": {"on_each_member's_sign": {"agree": 2, "disagree": 0}, "on_each_pair's_order": {"agree": 1, "disagree": 0}, "mean_difference": 0.14, "mean_absolute_difference_as_percent_of_the_mean_size": 6.1, "mean_absolute_difference_in_changes_between_members_as_percent_of_their_mean_size": 15.2}, "RPBE against r²SCAN+rVV10": {"on_each_member's_sign": {"agree": 2, "disagree": 0}, "on_each_pair's_order": {"agree": 1, "disagree": 0}, "mean_difference": 0.73, "mean_absolute_difference_as_percent_of_the_mean_size": 31.7, "mean_absolute_difference_in_changes_between_members_as_percent_of_their_mean_size": 36.4}}}]}